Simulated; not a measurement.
{"formula": "Ba2Si", "space_group": "Pnma", "property": "point defect", "of": {"defect": "interstitial Ba"}, "method": {"name": "r²SCAN supercell at one k-point, searched from several starting structures in PBEsol, corrected for its size, and set against HSE06's band edges", "program": "VASP 6.6.1, with our DFT code for the band edges and the permittivity, and pydefect 0.10.1 for the correction"}, "notes": ["Charges from +2 to 0 were calculated, in a supercell of 48 atoms whose images lie 13.2 Å apart. There, at one mean-value k-point, away from Γ, VASP relaxed nine defect structures with PBEsol, and then, with r²SCAN, the best at each charge that the defect held. A relaxation stops, often at its first step in the second functional, once it is predicted to gain under 4 meV more in the first or 8 meV in the second, and that gain is counted. One that runs out of steps may have up to 50 meV left. The size correction (after Kumagai and Oba) uses a static permittivity of 26 to 39 by axis, from our DFT code's perturbation theory with r²SCAN. That functional gives this crystal a direct gap of only 0.16 eV, so the permittivity is a rough one, from a coarse k-mesh that avoids the points of high symmetry.", "Only its likeliest places were calculated, so a lower one may have been missed. Only the nearest neighbours are listed, so longer bonds may be left out."], "caution": "Some of these results are doubtful; see the notes after them.", "structure": {"cell": {"a": 8.465, "b": 5.411, "c": 10.121}, "sites": [["Ba", "4c", 0.0189, 0.25, 0.1715], ["Ba", "4c", 0.1464, 0.25, 0.5835], ["Si", "4c", 0.2492, 0.25, 0.9003]], "relaxed_in": "r²SCAN", "starting_structure": "a calculated one from the Materials Project"}, "values": {"host_band_gap_eV": 0.3, "stable_charges": [2, 1, 0], "further_charges_may_be_stable": true, "transition_levels": [{"charges": "+2/+1", "above_valence_band_eV": 0.29, "below_conduction_band_eV": 0.01, "kind": "shallow donor"}, {"charges": "+1/0", "above_valence_band_eV": 0.3, "below_conduction_band_eV": 0.0, "kind": "shallow donor"}], "formation_energy_with_fermi_level_at_valence_band_top_eV": {"+2": 1.22, "+1": 1.51, "0": 1.81}, "formation_energy_with_fermi_level_in_mid_gap_eV": 1.52, "growth_for_these_energies": {"favours_the_defect": "most", "chemical_potentials_from_elements_at_0_K_eV": {"Ba": 0.0}, "in_equilibrium_with": ["elemental Ba"]}, "opposite_growth": {"chemical_potentials_from_elements_at_0_K_eV": {"Ba": -0.27}, "in_equilibrium_with": ["solid Ba₃Si₂ (structure by analogy)"], "adds_to_formation_energy_eV": 0.27}}, "ground_state": {"method": "r²SCAN", "program": "our DFT code", "energy_above_hull_meV_per_atom": 0, "magnetic_order": "none"}, "notes_on_the_results": {"notes": ["Aligned by the mean electrostatic potential, HSE06's valence-band top lies 0.18 eV below r²SCAN's, and its conduction-band bottom level with r²SCAN's, whose gap is 0.13 eV with the supercell's settings. Unless it is said below, a deep level stays put while those edges move, so its depth changes by that edge's shift.", "The level (+2/+1) is shallow: no deeper state of its electron was found by a search that began in PBEsol, and a hydrogen-like model with a calculated band mass of 0.27 free-electron masses binds it by roughly 0.014 eV. The level (+1/0) is shallow: no deeper state of its electron was found by a search that began in PBEsol, and a hydrogen-like model with a calculated band mass of 0.27 free-electron masses binds it by under 0.01 eV.", "At a charge of +2, it has 4 Si at 3.15 to 3.40 Å and 4 Ba at 3.17 to 3.45 Å, and 2 Ba atoms have moved 0.7 to 0.9 Å away from it.", "No run was made at a negative charge, since the search stops where PBEsol shows no level of the defect's own for more electrons, so such a state isn't ruled out.", "The remaining notes are on the crystal's structure and ground state.", "In r²SCAN, a gap as narrow as this crystal's is often half the real one, or less."], "on_the_method": {"known_error": "This sort of defect wasn't checked systematically, but donors' levels deeper than 0.1 eV were 0.4 eV from measured ones on average, and anion vacancies' 0.6 eV; formation energies were 0.5 eV off for Schottky and Frenkel pairs, nearly all in halides, and a like calculation of neutral oxygen vacancies was 0.8 eV off."}}, "run_times": {"this_property": ["Our DFT code, r²SCAN single point, 2 runs (12 atoms): 10 s (24 k-points) and 18 s (90 k-points) on 4 vCPUs (Intel Xeon).", "Our DFT code, HSE06 single point with band energies, 2 runs (12 atoms, 32 k-points): 69 s (bands at 2 k-points) and 92 s (bands at 4 k-points) on 32 vCPUs (Intel Xeon).", "Our DFT code, r²SCAN single point with band energies (12 atoms, 54 k-points, bands at 4 k-points): 15 s on 4 vCPUs (Intel Xeon).", "Our DFT code, r²SCAN DFPT permittivity and Born charges with their ground state (12 atoms, 24 k-points): 3.1 min on 16 vCPUs (Intel Xeon).", "Our DFT code, r²SCAN DFPT Γ-point phonons with their ground state (12 atoms, 24 k-points): 5.2 min on 16 vCPUs (Intel Xeon).", "pydefect, finite-size charge corrections, 7 runs: 2 to 3 s each on 4 vCPUs, summing to 16 s.", "Its runs, timed or not, include those on the perfect crystal, and any on an element, but not those behind its hull of competing phases."]}}